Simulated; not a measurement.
{"formula": "VRh2Pt4", "space_group": "C2/m", "property": "plasma frequency and Fermi velocity", "method": {"name": "r²SCAN", "program": "The DFT code and BoltzTraP2 26.3.1", "known_error": "In our tests on 28 metals, its plasma frequencies missed the measured ones by 13% in the median and were mostly too high, most of all in the magnets Fe and FeSn, at 1.7 and 2.6 times the measured."}, "notes": ["BoltzTraP2 interpolated the bands from 4193 irreducible k-points. The sums over the Fermi surface are at 300 K, without spin–orbit coupling. The plasma frequency is Drude's, unscreened. All electrons are taken to have one mean free path λ, which isn't calculated. Correlations that make electrons heavier are left out.", "These are the figures of the magnetic order that is given, and can change much with that order."], "caution": "The crystal's structure or ground state is in some doubt; see the notes after the results.", "structure": {"cell": {"a": 8.627, "b": 3.851, "c": 6.165, "beta": 98.61}, "sites": [["V", "2a", 0, 0, 0], ["Rh", "4i", 0.2876, 0, 0.8701], ["Pt", "4i", 0.146, 0, 0.4176], ["Pt", "4i", 0.4337, 0, 0.2773]], "relaxed_in": "r²SCAN", "starting_structure": "a calculated one from the Alexandria database"}, "values": {"plasma_frequency_eV": 4.19, "rms_fermi_velocity_1e5_m_per_s": 3.16, "resistivity_times_mean_free_path_1e-16_ohm_m2": 9.72, "lowest_plasma_frequency_eV": 3.73, "highest_plasma_frequency_eV": 4.56, "resistivity_times_mean_free_path_along_best_axis_1e-16_ohm_m2": 8.46, "resistivity_times_mean_free_path_along_worst_axis_1e-16_ohm_m2": 12.0, "spin_polarisation_of_current_percent": 3}, "ground_state": {"method": "r²SCAN", "program": "dft", "energy_above_hull_meV_per_atom": 50, "magnetic_order": "ferrimagnetic", "kind_of_order_is_decided_in_this_method": false}, "notes_on_the_results": {"notes": ["The plasma frequency is 4.56 eV along a, 4.23 along b and 3.73 normal to the ab plane, with a root mean square of 4.19.", "The resistivity times λ is 8.46 × 10⁻¹⁶ Ω m² along a, 9.36 along b and 12.0 normal to the ab plane, with a harmonic mean of 9.72.", "The mean plasma frequency is 3.00 eV for the spin of the positive moments and 2.92 eV for the spin of the negative moments, which add in squares. In these sums the two spins have 0.48 and 0.49 states per eV and atom, with root-mean-square velocities of 3.21 and 3.11 × 10⁵ m/s. With one relaxation time, the current's spin polarisation is 3%, in favour of the spin of the positive moments.", "The remaining notes are on the crystal's structure and ground state.", "The magnetic order is undecided, since the lowest states are too close to rank with confidence. DFT often gives a metal weak moments that the real one lacks, so this one's may not be real."]}, "run_times": {"this_property": ["r²SCAN single point with band energies, 14 runs (7 atoms, 972 k-points, spin-polarised): from 37 s to 60 s (both of those: bands at 320 k-points) on 16 vCPUs, summing to 11 min.", "BoltzTraP2, band interpolation and Boltzmann transport, 3 runs (7 atoms, 14 bands): from 7 s (216 irreducible k-points) to 22 s (1,614 irreducible k-points) on 4 vCPUs (AMD EPYC), summing to 38 s.", "BoltzTraP2, band interpolation and Boltzmann transport (7 atoms, 14 bands, 4,193 irreducible k-points): 62 s on 32 vCPUs (AMD EPYC).", "Together these used 3.6 vCPU-hours."]}}